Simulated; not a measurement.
{"formula": "ZrTiSbP", "space_group": "P6_3mc", "property": "electron–phonon coupling and superconductivity", "method": {"name": "Harmonic phonons and their coupling to the electrons by linear response in PBEsol, with spin–orbit coupling, and then the isotropic Eliashberg equations, with an assumed μ* of 0.13, the conventional value (arXiv:cond-mat/9604124), which we take at the phonons' root mean square energy", "program": "dft", "known_error": "In our tests on 11 heavy superconductors it gave 0.4 to 3.4 times the measured transition temperatures, and typically 0.8 times."}, "notes": ["The mesh of phonons stands for a supercell 11 Å wide. The electrons' smearing of 0.4 eV, with which the phonons were calculated, can hide a weak charge-density wave. For the sums over the Fermi surface, the phonons and their coupling were interpolated onto a much denser mesh.", "A transition temperature of zero means that none was found down to 0.1 K.", "It's in PBEsol since we don't run r²SCAN's linear response with spin–orbit coupling."], "caution": "Some of these results are doubtful; see the notes after them.", "structure": {"cell": {"a": 3.744, "c": 12.943}, "sites": [["Zr", "2b", "1/3", "2/3", 0], ["Ti", "2b", "1/3", "2/3", 0.2964], ["Sb", "2b", "1/3", "2/3", 0.6559], ["P", "2a", 0, 0, 0.3893]], "relaxed_in": "r²SCAN", "starting_structure": "a calculated one from the Open Quantum Materials Database"}, "values": {"electron_phonon_coupling_lambda": 0.13, "lambda_by_the_element_that_moves": {"Zr": 0.03, "Ti": 0.04, "Sb": 0.03, "P": 0.02}, "three_lowest_branches_share_of_lambda_percent": 16, "most_strongly_coupled_share_of_the_zone_that_gives_half_of_lambda_percent": 30, "superconducting_temperature_K": 0.0, "superconducting_temperature_at_other_mu_star_K": {"0.10": 0, "0.16": 0}, "superconducting_temperature_anisotropic_K": 0.0, "sommerfeld_coefficient_with_phonon_enhancement_mJ_per_K2_per_mol_of_formula_units": 3.0, "states_of_both_spins_at_fermi_level_per_eV_per_atom": 0.28, "plasma_energy_eV": 2.1, "root_mean_square_fermi_speed_1e6_m_per_s": 0.34, "coupling_weighted_logarithmic_mean_phonon_energy_meV": 21, "coupling_weighted_root_mean_square_phonon_energy_meV": 27, "lambda_times_mean_square_phonon_energy_meV2": 97, "phonon_energy_below_which_half_of_lambda_lies_meV": 26, "highest_phonon_energy_meV": 50}, "ground_state": {"method": "r²SCAN", "program": "dft", "energy_above_hull_meV_per_atom": 9, "magnetic_order": "none"}, "notes_on_the_results": {"notes": ["The values aren't for the structure given, but for the one to which it relaxes again in PBEsol without spin–orbit coupling, where its volume is 3.2% smaller.", "With an eighth of the points on the mesh for the Fermi surface, λ comes out 2% higher. The density of states on the mesh for the Fermi surface is 4% above the converged one, so λ is probably about as much too high. The figure that is given for the states at the Fermi level is the converged one, and not the mesh's. The phonons' own mesh wasn't refined. The phonons were calculated directly at none of the wavevectors that would double the primitive cell, so an instability there could be missed."]}, "run_times": {"this_property": ["PBEsol single point, 2 runs (8 atoms): 8 s (72 k-points) and 17 s (676 k-points) on 4 vCPUs (Intel Xeon).", "PBEsol relaxation (8 atoms, 300 k-points, 5 steps): 25 s on 4 vCPUs (Intel Xeon).", "PBEsol+SOC DFPT electron–phonon coupling with its ground state, Boltzmann resistivity and Eliashberg equations (8 atoms, 243 k-points, 9-point q-mesh, 4,608-point fine k- and q-mesh): 42 min on 60 vCPUs (Intel Xeon).", "Together these used 42 vCPU-hours."]}}